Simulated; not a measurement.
{"material": "amorphous In₇₀Ge₂₄Zr₆ oxide", "family": "amorphous oxide semiconductors", "design": {"base": "In", "second": "Zr", "second_percent": 6, "third": "Ge", "third_percent": 24, "fourth": null, "fourth_percent": 0}, "nominal_atomic_percent": {"Ge": 9.06, "In": 26.42, "O": 62.26, "Zr": 2.26}, "method": "One cell of this glass, which learned potentials quenched from the melt and DFT then relaxed. One cell's values scatter about the glass's. Springs kept the hot anions from pairing. So fast a quench leaves more disorder than a real glass has, and the composition may really crystallise or unmix. VASP then calculated the cells in r²SCAN+rVV10 at one k-point, without spin. A cell counts as relaxed if no force is over 0.15 eV/Å. A learned potential proposes how the ions follow a strain or a field, and directions in which it slides are pinned. That can leave one cell's modulus a fifth too high. The moduli are Voigt's averages, an upper bound. Neighbours are counted within 1.32 times the cation's usual distance to its three nearest anions, and their means are over the cations. The mean bond length averages each kind of bond's median. The formation energy is from the elements' crystals and molecules, whose runs had their own cutoff and k-meshes, with no correction. The electrons' responses are plain r²SCAN's. ε∞ is from our DFT code, by perturbation theory on a 3×3×3 mesh, with the cells as VASP had relaxed them. The ions' part of κ is VASP's, with Born charges from a finite field at one k-point. The spectrum is VASP's, of independent electrons on a 3×3×3 mesh, with the empty bands raised by HSE06's shift. Tauc's line is fitted where α is 30,000 to 200,000 per cm, and no gap is given where it ends well below the cells' lowest transitions. The index is at 633 nm, from our DFT code's ε∞, with that spectrum's dispersion.", "check_against_measurements": {"summary": "Against measurements on dense films and bulk glasses of oxides and oxynitrides, this method's mean error, and its root-mean-square error in a change, were: density 1% low and 5% (45 cases); Young's modulus 18% low and 21% (29 cases); index 1% high and 3% (34 cases); dielectric constant κ 3% low and 37% (76 cases); Tauc gap 13% low and 23% (31 cases, and 1 with no value). Over amorphous materials of all sorts, they were 1% high and 2% for 50 bond lengths, and 1% high and 13% for 53 coordination numbers. No formation energy or thermal conductivity was compared. Those cases had ε∞ from VASP's finite field at one k-point, so the index and κ with our DFT code's ε∞ haven't been compared with measurements.", "properties": {"density": {"bar": "met", "least_change_taken_as_resolved": "12%"}, "Young's modulus": {"bar": "missed, with an error in a change of 21% (23% among films), against a bar of 11% and 64% for predicting no change", "least_change_taken_as_resolved": "26%"}, "refractive index": {"bar": "missed, with an error in a change of 4.1% among films, against a bar of 3.5% and 19% for predicting no change", "least_change_taken_as_resolved": "7%"}, "dielectric constant κ": {"bar": "missed, with an error in a change of 37% (45% among films), against a bar of 15% and 90% for predicting no change", "least_change_taken_as_resolved": "57%"}, "mean bond length": {"bar": "missed, with an error in a change of 2.7% among films, against a bar of 2% and 22% for predicting no change", "least_change_taken_as_resolved": "4%"}, "mean coordination number": {"bar": "missed, with an error in a change of 13% (15% among films), against a bar of 10% and 69% for predicting no change", "least_change_taken_as_resolved": "17%"}}}, "atoms_in_the_cell": {"Ge": 9, "In": 26, "O": 63, "Zr": 3}, "density_g_per_cm3": 6.1, "youngs_modulus_gpa": 83.056, "mean_coordination": 5.395, "mean_bond_length_angstrom": 2.085, "formation_energy_ev_per_atom": -1.934, "static_dielectric_constant": 16.492, "refractive_index": 2.064, "bulk_modulus_gpa": 97.03, "shear_modulus_gpa": 30.595, "electronic_dielectric_constant": 4.078, "hse06_gap_between_levels_at_gamma_ev": 2.613, "failures": [], "structure_from_the_learned_potential": {"cubic_cell_side_angstrom": 11.066, "positions_angstrom": {"Ge": [[5.785, 0.952, 4.762], [10.332, 8.136, 6.37], [10.875, 0.379, 4.1], [6.087, 4.219, 9.093], [9.102, 1.199, 8.714], [3.739, 6.982, 5.51], [0.655, 9.851, 10.647], [9.715, 6.835, 0.776], [0.413, 3.307, 3.936]], "In": [[6.322, 1.304, 9.642], [8.982, 3.692, 0.005], [4.363, 3.857, 4.906], [2.096, 1.96, 6.286], [7.519, 3.101, 6.312], [7.341, 9.599, 6.877], [4.196, 3.769, 0.731], [0.4, 10.543, 7.361], [5.019, 8.894, 3.11], [10.378, 4.129, 7.32], [6.458, 6.45, 0.851], [8.839, 6.35, 8.736], [1.927, 8.941, 2.724], [3.114, 1.048, 3.214], [2.273, 5.917, 2.744], [3.925, 0.207, 0.261], [7.267, 6.431, 5.661], [10.295, 6.075, 3.777], [7.321, 0.843, 1.99], [7.154, 3.966, 3.182], [8.216, 9.536, 10.693], [1.439, 1.8, 9.563], [4.287, 10.921, 7.376], [3.035, 7.218, 10.995], [1.646, 7.605, 8.075], [2.974, 4.605, 8.104]], "O": [[9.555, 10.365, 4.059], [9.601, 7.684, 2.294], [10.16, 4.794, 9.435], [5.605, 3.2, 10.438], [3.665, 10.288, 2.19], [1.143, 3.262, 7.764], [10.835, 4.286, 5.242], [1.47, 8.656, 0.603], [9.48, 7.6, 4.977], [7.308, 2.035, 4.495], [1.859, 5.962, 9.37], [6.298, 4.474, 5.187], [6.061, 0.332, 0.412], [8.3, 5.525, 3.933], [3.622, 5.647, 4.293], [1.282, 10.866, 3.301], [4.877, 6.314, 10.614], [3.485, 7.579, 1.996], [5.253, 6.961, 6.333], [6.289, 0.442, 6.413], [2.078, 2.722, 4.261], [10.509, 1.961, 3.391], [8.511, 5.545, 1.018], [2.679, 3.45, 9.965], [8.46, 4.946, 6.936], [10.771, 0.776, 8.849], [6.196, 10.809, 3.506], [0.025, 2.911, 10.973], [1.839, 0.129, 10.752], [8.124, 10.053, 1.68], [0.5, 4.582, 2.76], [4.422, 0.627, 9.314], [7.406, 5.126, 9.781], [8.013, 2.75, 1.709], [0.714, 9.205, 9.011], [3.684, 3.225, 6.702], [5.63, 4.771, 1.964], [7.456, 7.467, 7.647], [3.566, 8.478, 4.594], [9.182, 2.217, 7.276], [0.215, 6.141, 0.715], [2.623, 5.132, 0.904], [1.003, 7.265, 3.604], [4.897, 2.238, 3.714], [10.6, 6.794, 7.496], [0.921, 8.774, 6.306], [3.936, 0.539, 5.302], [5.492, 9.326, 7.826], [10.137, 10.329, 0.016], [4.999, 5.302, 8.276], [9.49, 9.557, 7.006], [6.642, 7.843, 2.423], [3.407, 1.947, 1.343], [6.42, 2.831, 8.048], [2.576, 6.341, 6.685], [7.913, 10.904, 8.812], [0.348, 0.825, 5.722], [6.647, 8.186, 10.325], [2.253, 0.487, 7.74], [9.343, 7.682, 10.368], [3.503, 8.103, 9.096], [7.085, 8.604, 4.988], [8.339, 2.02, 10.056]], "Zr": [[8.302, 8.891, 3.348], [5.458, 7.488, 8.755], [0.953, 4.632, 10.687]]}}, "structure_relaxed_by_dft": {"cubic_cell_side_angstrom": 11.023, "positions_angstrom": {"Ge": [[5.75, 0.964, 4.737], [10.296, 8.101, 6.348], [10.81, 0.371, 4.068], [6.067, 4.233, 9.078], [9.097, 1.208, 8.685], [3.694, 6.97, 5.495], [0.615, 9.836, 10.621], [9.735, 6.806, 0.768], [0.381, 3.284, 3.88]], "In": [[6.301, 1.306, 9.571], [9.048, 3.608, 0.091], [4.34, 3.852, 4.854], [2.086, 1.967, 6.223], [7.498, 3.096, 6.292], [7.307, 9.576, 6.85], [4.206, 3.734, 0.737], [0.391, 10.517, 7.323], [5.015, 8.838, 3.129], [10.348, 4.129, 7.306], [6.464, 6.388, 0.812], [8.811, 6.342, 8.721], [1.908, 8.892, 2.741], [3.111, 1.026, 3.168], [2.22, 5.873, 2.736], [3.944, 0.126, 0.237], [7.222, 6.41, 5.652], [10.233, 6.039, 3.781], [7.273, 0.82, 1.98], [7.122, 3.935, 3.184], [8.142, 9.531, 10.665], [1.522, 1.77, 9.51], [4.253, 10.875, 7.34], [2.993, 7.188, 10.972], [1.642, 7.592, 8.064], [2.966, 4.586, 8.05]], "O": [[9.506, 10.295, 4.092], [9.589, 7.643, 2.294], [10.121, 4.764, 9.435], [5.641, 3.187, 10.426], [3.667, 10.215, 2.169], [1.161, 3.267, 7.721], [10.806, 4.266, 5.215], [1.412, 8.641, 0.636], [9.395, 7.554, 4.987], [7.298, 2.022, 4.48], [1.868, 5.944, 9.342], [6.263, 4.462, 5.191], [6.107, 0.228, 0.342], [8.254, 5.491, 3.926], [3.59, 5.641, 4.27], [1.261, 10.825, 3.263], [4.826, 6.276, 10.586], [3.445, 7.527, 2.008], [5.211, 6.945, 6.319], [6.24, 0.461, 6.396], [2.066, 2.729, 4.181], [10.422, 1.94, 3.336], [8.56, 5.484, 1.016], [2.713, 3.44, 9.917], [8.429, 4.946, 6.93], [10.772, 0.811, 8.806], [6.146, 10.772, 3.482], [0.08, 2.861, 10.961], [1.852, 0.109, 10.712], [8.118, 10.004, 1.706], [0.42, 4.554, 2.689], [4.376, 0.665, 9.266], [7.312, 5.243, 9.764], [7.975, 2.713, 1.715], [0.685, 9.179, 8.982], [3.687, 3.197, 6.654], [5.624, 4.749, 1.967], [7.424, 7.463, 7.621], [3.521, 8.483, 4.598], [9.167, 2.222, 7.239], [0.309, 6.172, 0.695], [2.616, 5.044, 0.937], [0.986, 7.219, 3.656], [4.896, 2.249, 3.657], [10.576, 6.758, 7.479], [0.927, 8.751, 6.268], [3.897, 0.545, 5.247], [5.46, 9.301, 7.803], [10.049, 10.368, 10.995], [4.962, 5.29, 8.24], [9.453, 9.529, 6.98], [6.62, 7.784, 2.396], [3.45, 1.887, 1.296], [6.408, 2.851, 8.023], [2.533, 6.313, 6.662], [7.884, 10.882, 8.754], [0.336, 0.849, 5.682], [6.606, 8.158, 10.304], [2.245, 0.492, 7.687], [9.306, 7.679, 10.343], [3.487, 8.108, 9.082], [7.0, 8.579, 4.954], [8.317, 2.048, 10.007]], "Zr": [[8.267, 8.828, 3.342], [5.44, 7.45, 8.738], [0.984, 4.597, 10.65]]}}, "run_times": ["r²SCAN response to a field in our DFT code, 4 runs (98 to 101 atoms): 25 to 28 s each on one H100."]}